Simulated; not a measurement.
{"formula": "Pt2MnIn", "space_group": "I4/mmm", "property": "electric field gradients and quadrupole couplings", "method": {"name": "r²SCAN", "program": "dft", "known_error": "These runs use the DFT code's usual PAW data, as the ground state did."}, "notes": ["The gradients are for atoms at rest. Vzz is the tensor's principal value of largest size. A coupling is the size of eQVzz/h, for the isotope's tabulated quadrupole moment Q (Stone, IAEA, INDC(NDS)-0833, 2021).", "Spin–orbit coupling is left out, which can move the gradients at and beside Pt and In. In our tests it moved some heavy elements' by next to nothing, and Bi's in Bi₂Se₃ by over half.", "We haven't compared a gradient at Pt with measurement, so the known error doesn't cover it.", "The gradients are those of the magnetic state, whose order, uneven filling of the orbitals or slight distortion can give a site a gradient or an asymmetry that the structure's symmetry forbids. Where it makes a site's atoms differ, the largest is given. An NQR line leaves out the hyperfine field of that order, which would split it.", "The remaining notes are on the crystal's structure and ground state.", "r²SCAN can give a metal moments that are too large, or that the real one lacks, and can choose the wrong order."], "caution": "Some of these results are doubtful; see the notes after them.", "values": {"sites": {"Pt": {"Vzz_1e21_V_per_m2": 7.05, "asymmetry": 0.0, "Vzz_axis": "along c"}, "Mn": {"Vzz_1e21_V_per_m2": -2.13, "asymmetry": 0.0, "isotope": "55Mn", "quadrupole_coupling_size_MHz": 17.0, "highest_NQR_line_MHz": 5.1}, "In": {"Vzz_1e21_V_per_m2": -2.59, "asymmetry": 0.0, "isotope": "115In", "quadrupole_coupling_size_MHz": 48.3, "highest_NQR_line_MHz": 8.05}}}, "structure": {"cell": {"a": 4.126, "c": 7.572}, "sites": [["Pt", "4d", 0, 0.5, 0.25], ["Mn", "2a", 0, 0, 0], ["In", "2b", 0, 0, 0.5]], "relaxed_in": "r²SCAN", "starting_structure": "a calculated one from the Alexandria database"}, "ground_state": {"method": "r²SCAN", "program": "dft", "energy_above_hull_meV_per_atom": 58, "magnetic_order": "ferromagnetic"}, "notes_on_the_results": {"notes": ["By Löwdin's projections in the DFT code, Pt's d orbitals hold 9.11 electrons, and dxy + dx²−y² − (dxz + dyz)/2 − dz² is −0.05, with z along the axis of Vzz. These counts move charge from anions to cations, so they compare only between sites with like neighbours, and to about 0.03 electron. A positive imbalance makes Vzz more positive, but uneven p orbitals, which aren't counted, often outweigh it.", "The gradient at Pt is what is left of large parts that cancel.", "At Mn and In, a coarser mesh of k-points may change the gradient by up to a quarter, or by 0.04 × 10²¹ V/m² where it is small."]}, "run_times": {"this_property": ["r²SCAN single point with electric field gradients (4 atoms, 16,000 k-points, spin-polarised): 42 s on 16 vCPUs (Intel Xeon).", "r²SCAN single point with electric field gradients on a coarser k-mesh as a check (4 atoms, 6,400 k-points, spin-polarised): 67 s on 4 vCPUs (Intel Xeon).", "r²SCAN single point (4 atoms, 3,456 k-points, spin-polarised): 58 s on 4 vCPUs (AMD EPYC).", "Together these used 20 vCPU-minutes."]}}